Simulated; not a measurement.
{"formula": "RuO2", "space_group": "P4_2/mnm", "property": "relaxed structure and formation energy", "method": {"name": "r²SCAN", "program": "dft", "known_error": "On oxides and halides in our tests, it missed measured formation enthalpies by 0.07 eV per atom and volumes by 1% on average."}, "notes": ["A learned potential took the relaxation's first steps, and DFT finished it. No distortion of lower symmetry was looked for, except any that an order of spins or orbitals brings, so the crystal may be unstable against one.", "The hull is built from a list of measured and predicted phases of these elements, in the same method. Most of those were relaxed by a learned potential and then loosely by DFT, which in a few left the potential's cell as it was.", "In our tests the cohesive energies of 22 transition metals missed by 0.4 eV per atom on average, and a compound carries its elements' errors in proportion.", "The states at the Fermi level are averaged over about 0.1 eV.", "The formation energy is relative to hcp Ru and O₂ molecules.", "Without a U, r²SCAN can turn an insulating oxide or halide with moments into a metal.", "The calculation leaves out spin–orbit coupling, which is strong on Ru, and can change or remove the moments, and with them the order and any gap.", "r²SCAN can give a metal moments that are too large, or that the real one lacks, and can choose the wrong order."], "structure": {"cell": {"a": 4.497, "c": 3.11}, "sites": [["Ru", "2a", 0, 0, 0], ["O", "4f", 0.3045, 0.3045, 0]], "relaxed_in": "r²SCAN", "before_relaxation": {"source": "a measured one from the Crystallography Open Database", "space_group": "P4_2/mnm", "cell": {"a": 4.492, "c": 3.107}, "sites": [["Ru", "2a", 0, 0, 0], ["O", "4f", 0.3058, 0.3058, 0]]}}, "values": {"formation_energy_eV_per_atom": -1.193, "energy_above_hull_meV_per_atom": 0, "cohesive_energy_eV_per_atom": 5.19, "band_gap_eV": 0.0, "states_at_fermi_level_per_eV_per_atom": 0.38, "unenhanced_sommerfeld_coefficient_mJ_per_K2_per_mol_of_atoms": 0.9, "density_g_per_cm3": 7.03, "volume_Å3_per_atom": 10.48, "magnetic_order": "antiferromagnetic", "kind_of_order_is_decided_in_this_method": true, "net_moment_μB_per_formula_unit": 0.0, "dimensions_of_bonding": 3, "is_polar": false, "nearest_neighbours_Å": {"Ru–O": 1.94}, "neighbours": {"Ru": "6 O (2 at 1.94 and 4 at 1.99 Å) [RuO₆ octahedron, angles 77 to 103°]", "O": "3 Ru (1 at 1.94 and 2 at 1.99 Å)"}, "shortest_distances_of_other_pairs_Å": {"Ru–Ru": 3.11}, "lowest_mixture_of_other_formulas": [{"formula": "Ru2O5", "space_group": "C2/c", "share_of_atoms": 0.583, "formation_energy_eV_per_atom": -1.031, "structure_is_from": "Alexandria"}, {"formula": "Ru2O3", "space_group": "R-3c", "share_of_atoms": 0.417, "formation_energy_eV_per_atom": -0.922, "structure_is_by_analogy": true}], "energy_above_that_mixture_meV_per_atom": -208}, "measured": ["Measured at an unlisted temperature: a = 4.492 Å and c = 3.107 Å (Baur and Khan, Acta Crystallographica B, 1971; COD 9007541). The relaxed volume is 0.3% larger. In the measured cell, the relaxed fractional coordinates put every atom within 0.01 Å of its measured place.", "The measured enthalpy of formation is −1.083 eV per atom, at 298 K, from Gibbs energies and heat capacities, taken here to be of the form with space group P4_2/mnm (Jacob et al., Journal of the American Ceramic Society, 2000).", "Measurements find no magnetic order, down to 1.5 K, by neutron diffraction and muon spectroscopy, on single crystals and a powder (Keßler et al., arXiv:2405.10820, 2024).", "The measured bulk modulus is 270 GPa (quoted by Li and Zeng, arXiv:0807.3251, 2008).", "The measured Debye temperature is 587 K, from the low-temperature heat capacity, on a single crystal (Paul et al., arXiv:2512.03108, 2025).", "The measured highest Raman-active phonon that isn't an LO mode is 716 cm⁻¹, by Raman spectroscopy, on a single crystal (quoted by Angermann et al., arXiv:2310.18319, 2023).", "The measured resistivity is 36 μΩ cm, along c, at room temperature, by four-probe measurement, on a single crystal (Paul et al., arXiv:2512.03108, 2025).", "The measured plasma energy is 3.16 eV, in the basal plane, for light polarised along a, at 10 K and at room temperature, from optical reflectivity, on a single crystal (Wenzel et al., arXiv:2407.11148, 2024).", "The measured Sommerfeld coefficient is 5.12 mJ/K² per mole of formula units, from 1.1 to 10 K, from the heat capacity, on a single crystal (Paul et al., arXiv:2512.03108, 2025).", "A measured enthalpy of formation is usually for about 298 K, and from the elements in their standard states. It includes zero-point motion and the heat that the compound and its elements take up from 0 K, which a calculated formation energy leaves out.", "Measured: Sommerfeld coefficient 1.71 mJ/(K² mol of atoms) (from 1.1 to 10 K, from the heat capacity, on a single crystal).", "Measured: band gap 0 eV (rutile, metallic, no gap).", "Measured: cohesive energy 5.02 eV per atom (heats of formation).", "Measured: density 6970 kg/m³ (tetragonal, 298 K).", "Measured: density 6970 kg/m³, or 6.97 g/cm³ (tetragonal, 298 K).", "Measured: density 7.05 g/cm³.", "Measured: formation enthalpy -305 kJ/mol (tetragonal, 298 K).", "Measured: formation enthalpy -305.1 kJ/mol, or -1.054 eV/atom (298 K, Kubaschewski thermochemical tables).", "Measured: volume 10.45 Å³/atom (diffraction).", "Measured: volume 10.46 Å³/atom (diffraction)."], "notes_on_the_results": {"notes": ["Another structure of this formula, one from the Materials Project in space group Pa-3, lies 74 meV per atom above the crystal.", "The relaxed crystal is itself among the listed phases, one from the Materials Project, and the Materials Project or the COD lists a sample in its space group."]}, "run_times": {"relaxation_and_ground_state": ["r²SCAN single point, 10 runs: from 3 s (6 atoms, 432 k-points, light settings) to 2.1 min (12 atoms, 216 k-points, spin-polarised, light settings) on 4 vCPUs (AMD EPYC), summing to 5.0 min.", "r²SCAN single point (12 atoms, 216 k-points, spin-polarised, light settings): 10 s on 16 vCPUs (AMD EPYC).", "r²SCAN relaxation (6 atoms, 588 k-points, 6 steps): 14 s on 4 vCPUs (AMD EPYC).", "r²SCAN relaxation (6 atoms, 588 k-points, spin-polarised, 5 steps): 38 s on 16 vCPUs (AMD EPYC).", "r²SCAN single point with band energies (6 atoms, 1,408 k-points, bands at 527 k-points, spin-polarised): 19 s on 16 vCPUs (AMD EPYC).", "Together these used 39 vCPU-minutes."]}}